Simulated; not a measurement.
{"formula": "Ag2VO2(PO4)", "space_group": "C2/m", "property": "Raman spectrum", "method": {"name": "harmonic modes at Γ, from force constants, Born charges and Raman tensors by perturbation theory in r²SCAN, with Placzek's formula for a powder's areas at 532 nm and 300 K, off resonance", "program": "The DFT code, with our own scripts for the modes, their symmetries and their areas", "known_error": "In our tests on 40 insulators, half of 110 measured Raman lines were met within 1.4%, and nine in ten within 7%; the line of largest area was the one that is measured strongest in 8 of 10 crystals (whose spectra we took from memory), and no efficiency was set against a measured one."}, "notes": ["Strongest means of largest area. Widths aren't calculated, and a narrow line may stand taller.", "A mode whose frequency is imaginary or zero has no Raman strength.", "Only a few kinds of bond are examined in naming a mode's motion, so it may also stretch others.", "A negative frequency is an imaginary one.", "Wavevectors q are in the reciprocal axes of the conventional cell.", "The remaining notes are on the crystal's structure and ground state.", "r²SCAN puts Cu's and Ag's filled d levels too high, so such a compound's gap is typically 0.8 to 1.5 eV too narrow, and can close."], "caution": "Some of these results are doubtful; see the notes after them.", "structure": {"cell": {"a": 12.331, "b": 6.251, "c": 6.332, "beta": 90.43}, "sites": [["Ag", "8j", 0.1184, 0.2443, 0.1167], ["V", "4i", 0.3838, 0, 0.4111], ["P", "4i", 0.1523, 0, 0.6488], ["O", "4i", 0.0945, 0, 0.8614], ["O", "4i", 0.2769, 0, 0.678], ["O", "4i", 0.2979, 0, 0.2153], ["O", "4i", 0.4934, 0, 0.7062], ["O", "8j", 0.1186, 0.1983, 0.519]], "relaxed_in": "r²SCAN", "starting_structure": "a measured one from the Crystallography Open Database"}, "values": {"lines_allowed_by_symmetry": 30, "strongest_line_cm-1": 791, "strongest_line_percent_of_area": 29, "strongest_line_efficiency_1e-9_per_cm_per_sr": 1500, "total_efficiency_1e-9_per_cm_per_sr": 5200, "lines": [{"frequency_cm-1": -6, "symmetry": "Bg", "area_percent_of_strongest": null, "kinetic_energy_and_motion": "Ag 97%"}, {"frequency_cm-1": 24, "symmetry": "Bg", "area_percent_of_strongest": null, "kinetic_energy_and_motion": "Ag 99%"}, {"frequency_cm-1": 35, "symmetry": "Ag", "area_percent_of_strongest": null, "kinetic_energy_and_motion": "Ag 98%"}, {"frequency_cm-1": 56, "symmetry": "Ag", "area_percent_of_strongest": 16, "kinetic_energy_and_motion": "Ag 99%"}, {"frequency_cm-1": 69, "symmetry": "Bg", "area_percent_of_strongest": 8, "kinetic_energy_and_motion": "Ag 47%, O 41%"}, {"frequency_cm-1": 97, "symmetry": "Ag", "area_percent_of_strongest": 4, "kinetic_energy_and_motion": "Ag 56%, O 34%"}, {"frequency_cm-1": 126, "symmetry": "Bg", "area_percent_of_strongest": 5, "kinetic_energy_and_motion": "O 41%, Ag 36%, V 21%"}, {"frequency_cm-1": 161, "symmetry": "Ag", "area_percent_of_strongest": 11, "kinetic_energy_and_motion": "O 68%, V 22%"}, {"frequency_cm-1": 171, "symmetry": "Ag", "area_percent_of_strongest": 5, "kinetic_energy_and_motion": "O 41%, V 29%, Ag 18%"}, {"frequency_cm-1": 190, "symmetry": "Bg", "area_percent_of_strongest": "<1", "kinetic_energy_and_motion": "O 71%"}, {"frequency_cm-1": 201, "symmetry": "Ag", "area_percent_of_strongest": "<1", "kinetic_energy_and_motion": "O 57%, V 27%, P 16%"}, {"frequency_cm-1": 202, "symmetry": "Ag", "area_percent_of_strongest": 3, "kinetic_energy_and_motion": "O 78%"}, {"frequency_cm-1": 233, "symmetry": "Bg", "area_percent_of_strongest": 2, "kinetic_energy_and_motion": "O 70%, P 17%"}, {"frequency_cm-1": 247, "symmetry": "Ag", "area_percent_of_strongest": 8, "kinetic_energy_and_motion": "O 69%, P 17%"}, {"frequency_cm-1": 266, "symmetry": "Bg", "area_percent_of_strongest": 19, "kinetic_energy_and_motion": "O 90%"}, {"frequency_cm-1": 331, "symmetry": "Bg", "area_percent_of_strongest": 10, "kinetic_energy_and_motion": "O 84%, V 15%"}, {"frequency_cm-1": 338, "symmetry": "Ag", "area_percent_of_strongest": 5, "kinetic_energy_and_motion": "O 47%, V 45%"}, {"frequency_cm-1": 394, "symmetry": "Bg", "area_percent_of_strongest": 5, "kinetic_energy_and_motion": "O 79%, V 18%; stretches V–O"}, {"frequency_cm-1": 409, "symmetry": "Ag", "area_percent_of_strongest": 12, "kinetic_energy_and_motion": "O 94%"}, {"frequency_cm-1": 466, "symmetry": "Bg", "area_percent_of_strongest": "<1", "kinetic_energy_and_motion": "O 98%"}, {"frequency_cm-1": 481, "symmetry": "Ag", "area_percent_of_strongest": 1, "kinetic_energy_and_motion": "O 90%"}, {"frequency_cm-1": 544, "symmetry": "Ag", "area_percent_of_strongest": "<1", "kinetic_energy_and_motion": "O 76%, P 23%"}, {"frequency_cm-1": 575, "symmetry": "Bg", "area_percent_of_strongest": "<1", "kinetic_energy_and_motion": "O 63%, P 27%"}, {"frequency_cm-1": 608, "symmetry": "Ag", "area_percent_of_strongest": "<1", "kinetic_energy_and_motion": "O 77%, P 22%"}, {"frequency_cm-1": 791, "symmetry": "Ag", "area_percent_of_strongest": 100, "kinetic_energy_and_motion": "O 77%, V 22%; stretches V–O"}, {"frequency_cm-1": 917, "symmetry": "Ag", "area_percent_of_strongest": 65, "kinetic_energy_and_motion": "O 71%, V 23%; stretches V–O"}, {"frequency_cm-1": 958, "symmetry": "Ag", "area_percent_of_strongest": 32, "kinetic_energy_and_motion": "O 69%, P 29%; stretches P–O"}, {"frequency_cm-1": 971, "symmetry": "Bg", "area_percent_of_strongest": 3, "kinetic_energy_and_motion": "O 59%, P 41%; stretches P–O"}, {"frequency_cm-1": 991, "symmetry": "Ag", "area_percent_of_strongest": 7, "kinetic_energy_and_motion": "O 91%; stretches P–O"}, {"frequency_cm-1": 1063, "symmetry": "Ag", "area_percent_of_strongest": 25, "kinetic_energy_and_motion": "O 60%, P 39%; stretches P–O"}], "optical_modes_by_where_symmetry_allows_them": {"Raman": "18Ag + 12Bg", "infrared": "11Au + 16Bu"}, "mean_electronic_permittivity": 4.59}, "ground_state": {"method": "r²SCAN", "program": "dft", "energy_above_hull_meV_per_atom": 0, "magnetic_order": "none"}, "notes_on_the_results": {"notes": ["Its lines under 50 cm⁻¹ aren't counted among the strongest, in the shares or in the efficiencies. They lie close to the laser's own line, and their areas go nearly as the inverse square of an unsure frequency. As calculated, and in percent of the strongest line above 50 cm⁻¹, those areas are 8 at 24 and 70 at 35 cm⁻¹.", "In the vibration at 791 cm⁻¹, with the largest move of an atom taken as 0.1 Å, the first-order changes of length include 0.00 to +0.13 Å for V–O (1.62 to 1.94 Å long, and changing most at 1.69) and −0.07 to +0.01 Å for Ag–O (2.24 to 2.56 Å long, and changing most at 2.39).", "For the three strongest lines above 50 cm⁻¹, the sites with at least 15% of the kinetic energy are: O4 (75%) and V (22%) in the Ag line at 791 cm⁻¹; O3 (62%) and V (23%) in the Ag line at 917 cm⁻¹; O2 (58%) and P (29%) in the Ag line at 958 cm⁻¹. An element's sites are numbered in the structure's order.", "With a least direct gap of only 2.08 eV in r²SCAN, the Raman strengths are rough, and in our test a gap of 1.2 eV gave ZnO the wrong strongest line. They grow fast as a gap narrows, so any error in the gap shows in them, and a laser of 2.33 eV that is near the real gap, or above it, gives other strengths, by resonance.", "The lowest frequency is too near zero to tell whether the crystal would distort, since for such a vibration a real one under 20 cm⁻¹ can't be told from an imaginary one.", "Its harmonic spectrum, by frozen waves, has a mode of 10i cm⁻¹ at q = (1/2, 0, 0), so the crystal may distort at 0 K, and all of this is for the undistorted structure."]}, "run_times": {"this_property": ["r²SCAN DFPT Γ-point phonons, permittivity and Born charges with their ground state (20 atoms, 72 k-points, further k-points of its own for the field's response): 73 s on 16 vCPUs (AMD EPYC).", "r²SCAN DFPT Γ-point phonons with their ground state (20 atoms, 240 k-points): 2.1 min on 16 vCPUs (AMD EPYC).", "r²SCAN DFPT Raman tensors and χ⁽²⁾ with their ground state (20 atoms, 4×4×4 k-mesh, further k-points of its own for the field's response): 1.7 min on 16 vCPUs (AMD EPYC).", "Together these used 81 vCPU-minutes."]}}